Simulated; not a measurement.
{"formula": "LaVFe11", "space_group": "Imm2", "property": "relaxed structure and formation energy", "method": {"name": "r²SCAN", "program": "dft", "known_error": "On magnetic metals in our tests, it missed measured formation enthalpies by 0.08 eV per atom and volumes by 2% on average. Its competing phases and elements may have used any of our builds. Put on one zero, their energies agreed within 0.13 meV per atom in nine of ten, but about one magnetic run in fifty ended in another state."}, "notes": ["A learned potential took the relaxation's first steps, and DFT finished it. No distortion of lower symmetry was looked for, except any that an order of spins or orbitals brings, so the crystal may be unstable against one.", "The hull is built from a list of measured and predicted phases of these elements, in the same method. Most of those were relaxed by a learned potential and then loosely by DFT, which in a few left the potential's cell as it was.", "In our tests the cohesive energies of 22 transition metals missed by 0.4 eV per atom on average, and a compound carries its elements' errors in proportion.", "The states at the Fermi level are averaged over about 0.1 eV.", "A label such as Fe1 counts that element's sites, in the structure's order.", "Our list of phases has no other structure of this formula, so none was compared.", "r²SCAN puts the magnetic metals Cr, Fe and Co too low in energy beside many of their compounds, so one that has been made can seem unstable, most of all where that element is among its competing phases. In our tests, the formation energies of CoSb, Co₂P, Zr₂Co, HfCo₂, FeGe, FeSi and Cr₃Si lay about 0.1 to 0.2 eV per atom above measured ones, but those of Pt's alloys with Cr or Fe (CrPt₃, FePt, FePt₃ and Fe₃Pt) lay about as far below.", "r²SCAN can give a metal moments that are too large, or that the real one lacks, and can choose the wrong order."], "values": {"formation_energy_eV_per_atom": 0.034, "energy_above_hull_meV_per_atom": 83, "cohesive_energy_eV_per_atom": 4.58, "band_gap_eV": 0.0, "states_at_fermi_level_per_eV_per_atom": 0.5, "unenhanced_sommerfeld_coefficient_mJ_per_K2_per_mol_of_atoms": 1.17, "density_g_per_cm3": 7.45, "volume_Å3_per_atom": 13.79, "magnetic_order": "ferrimagnetic", "kind_of_order_is_decided_in_this_method": true, "net_moment_μB_per_formula_unit": 25.2, "dimensions_of_bonding": 3, "is_polar": true, "nearest_neighbours_Å": {"V–Fe": 2.36, "Fe–Fe": 2.38, "La–Fe": 3.09}, "neighbours": {"La": "19 Fe at 3.09 to 3.32 Å and 1 V at 3.21 Å", "V": "13 Fe at 2.36 to 2.94 Å and 1 La at 3.21 Å", "Fe1": "1 V at 2.36 Å, 12 Fe at 2.62 to 2.94 Å and 1 La at 3.09 Å", "Fe2": "10 Fe at 2.47 to 2.86 Å and 2 La at 3.14 Å [distorted icosahedron]", "Fe3": "8 Fe (4 at 2.48, 2 at 2.59 and 2 at 2.82 Å), 2 V at 2.63 Å and 2 La at 3.19 Å [distorted icosahedron]", "Fe4": "9 Fe at 2.46 to 2.86 Å, 1 V at 2.65 Å and 2 La at 3.09 Å [distorted icosahedron]", "Fe5": "11 Fe at 2.45 to 2.94 Å, 2 V at 2.94 Å and 1 La at 3.10 Å", "Fe6": "9 Fe at 2.38 to 2.66 Å, 1 V at 2.68 Å and 2 La at 3.25 and 3.32 Å [icosahedron]"}, "lowest_mixture_of_other_formulas": [{"formula": "VFe7", "space_group": "I4/mmm", "share_of_atoms": 0.615, "formation_energy_eV_per_atom": -0.08, "structure_is_from": "our own calculations"}, {"formula": "Fe", "share_of_atoms": 0.308}, {"formula": "La", "share_of_atoms": 0.077}], "energy_above_that_mixture_meV_per_atom": 83}, "structure": {"cell": {"a": 4.787, "b": 8.645, "c": 8.661}, "sites": [["La", "2a", 0, 0, 0], ["V", "2a", 0, 0, 0.3704], ["Fe", "2a", 0, 0, 0.6431], ["Fe", "2b", 0, 0.5, 0.2654], ["Fe", "2b", 0, 0.5, 0.7432], ["Fe", "4d", 0, 0.2746, 0.5071], ["Fe", "4d", 0, 0.3583, 0.0071], ["Fe", "8e", 0.2483, 0.2486, 0.7546]], "relaxed_in": "r²SCAN", "before_relaxation": {"source": "a guess, made by putting other elements into another crystal's structure, and relaxing or resizing it with learned potentials", "space_group": "Imm2", "cell": {"a": 4.789, "b": 8.633, "c": 8.661}, "sites": [["La", "2a", 0, 0, 0], ["V", "2a", 0, 0, 0.3718], ["Fe", "2a", 0, 0, 0.6446], ["Fe", "2b", 0, 0.5, 0.2675], ["Fe", "2b", 0, 0.5, 0.7426], ["Fe", "4d", 0, 0.2754, 0.508], ["Fe", "4d", 0, 0.359, 0.0074], ["Fe", "8e", 0.2485, 0.2491, 0.7551]]}}, "notes_on_the_results": {"notes": ["The formation energy is relative to double hcp La, bcc V and ferromagnetic bcc Fe.", "The relaxed crystal is itself among the listed phases, one built by analogy with a form of YVFe₁₁."]}, "run_times": {"relaxation_and_ground_state": ["The learned potential PET-OMat, first guess at the structure, which DFT may not use (13 atoms): 10 s on 4 vCPUs (Intel Xeon).", "r²SCAN single point, 4 runs (13 atoms, spin-polarised): from 49 s (48 k-points) to 2.7 min (160 k-points, light settings) on 4 vCPUs (AMD EPYC), summing to 7.6 min.", "r²SCAN single point (13 atoms, 160 k-points, spin-polarised, light settings): 1.9 min on 16 vCPUs (AMD EPYC).", "r²SCAN relaxation, 2 runs (13 atoms, 256 k-points, spin-polarised): 29 s (6 steps) and 87 s (7 steps) on 16 vCPUs (AMD EPYC).", "r²SCAN single point, 15 runs (13 atoms, 160 k-points, light settings): from 18 s to 91 s (spin-polarised) on 4 vCPUs (AMD EPYC), summing to 12 min.", "r²SCAN single point, 43 runs (spin-polarised): from 16 s (13 atoms, 160 k-points, light settings) to 3.1 min (13 atoms, 540 k-points) on 16 vCPUs, summing to 24 min.", "r²SCAN single point, with its SCF unconverged (13 atoms, 160 k-points, spin-polarised, light settings): 9.2 min on 4 vCPUs (AMD EPYC).", "r²SCAN single point with band energies (13 atoms, 540 k-points, bands at 228 k-points, spin-polarised): 63 s on 16 vCPUs (AMD EPYC).", "Together these used 9.5 vCPU-hours."]}}